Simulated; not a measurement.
{"formula": "ScNi3As2", "space_group": "C2/m", "property": "plasma frequency and Fermi velocity", "method": {"name": "r²SCAN", "program": "The DFT code and BoltzTraP2 26.3.1", "known_error": "In our tests on 28 metals, its plasma frequencies missed the measured ones by 13% in the median and were mostly too high, most of all in the magnets Fe and FeSn, at 1.7 and 2.6 times the measured."}, "notes": ["BoltzTraP2 interpolated the bands from 1828 irreducible k-points. The sums over the Fermi surface are at 300 K, without spin–orbit coupling. The plasma frequency is Drude's, unscreened. All electrons are taken to have one mean free path λ, which isn't calculated. Correlations that make electrons heavier are left out."], "structure": {"cell": {"a": 15.228, "b": 3.721, "c": 9.196, "beta": 106.5}, "sites": [["Sc", "2a", 0, 0, 0], ["Sc", "4i", 0.1541, 0, 0.6999], ["Ni", "2d", 0, 0.5, 0.5], ["Ni", "4i", 0.042, 0, 0.3356], ["Ni", "4i", 0.2158, 0, 0.3895], ["Ni", "4i", 0.321, 0, 0.0306], ["Ni", "4i", 0.3811, 0, 0.8012], ["As", "4i", 0.1987, 0, 0.1336], ["As", "4i", 0.36, 0, 0.5399], ["As", "4i", 0.4604, 0, 0.2111]], "relaxed_in": "r²SCAN", "starting_structure": "a calculated one from the Alexandria database"}, "values": {"plasma_frequency_eV": 2.31, "rms_fermi_velocity_1e5_m_per_s": 2.37, "resistivity_times_mean_free_path_1e-16_ohm_m2": 23.6, "lowest_plasma_frequency_eV": 1.75, "highest_plasma_frequency_eV": 2.95, "resistivity_times_mean_free_path_along_best_axis_1e-16_ohm_m2": 16.4, "resistivity_times_mean_free_path_along_worst_axis_1e-16_ohm_m2": 35.4}, "ground_state": {"method": "r²SCAN", "program": "dft", "energy_above_hull_meV_per_atom": 6, "magnetic_order": "none"}, "notes_on_the_results": {"notes": ["The plasma frequency is 2.95 eV along b, 2.07 at 19° from [101] and 1.75 at 10° from [10−1], with a root mean square of 2.31. On their own k-mesh, these sums have 0.50 states per eV and atom at the Fermi level.", "The resistivity times λ is 16.4 × 10⁻¹⁶ Ω m² along b, 26.7 at 23° from [101] and 35.4 at 6° from [10−1], with a harmonic mean of 23.6."]}, "run_times": {"this_property": ["r²SCAN single point with band energies, 9 runs (18 atoms, 192 k-points): from 19 s (bands at 104 k-points) to 1.7 min (bands at 706 k-points) on 16 vCPUs (AMD EPYC), summing to 5.9 min.", "BoltzTraP2, band interpolation and Boltzmann transport, 4 runs (18 atoms): from 3 s (9 bands, 104 irreducible k-points) to 14 s (10 bands, 1,828 irreducible k-points) on 4 vCPUs (Intel Xeon), summing to 23 s.", "Together these used 96 vCPU-minutes."]}}